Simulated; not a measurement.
{"series": "Core levels after a step on bare rutile TiO₂(110): HfL₄ dissociates at its bond to L", "what_changes": "the ligand L", "about": "These values are gathered from the members' own records, and the series may have further members that aren't given here. A pair of members is compared in the methods that have both. The methods disagree on it if two put it in opposite orders, each by more than any stated margin, and it's otherwise too close to tell if one is within that margin. Signs are counted likewise. A percentage is null where the mean size is within the margin. Agreement between methods doesn't show that they're right.", "quantities": [{"quantity": "Hf 4f7/2 binding energy from the clean face's vacuum level, in eV", "methods_and_checks": ["Plane-wave PAW DFT in VASP 6.6.1, as the difference of total energies with and without a core hole, corrected on a surface for the hole's periodic images. Each functional takes the same structure, which r²SCAN+rVV10 in our DFT code relaxed, mostly from a learned potential's proposal. Each element's binding energies are tied to one measured line, so the functionals' agreement on their size shows little, and it's their changes between members that test them. The runs have a frozen core, and on our test molecules r²SCAN's 2p shifts of Al, Si, P and S were on average 6 to 7% larger than all-electron PySCF's, by up to 0.6 eV, and some metals' were off by as large a share or more. A small shift whose initial- and final-state parts nearly cancel can be off by a larger one. A member with unlike atoms of an element gives the sort that its note names. Unless the quantity names an element, that atom can be of another element from one member to the next, as the one that binds comes first. Outside metals each face has its own zero, its vacuum level, so a change of binding energy between faces includes that of their potentials, and spectra wouldn't show it as it stands. Members can differ in their site and coverage, and their own records have the known errors."], "members": [{"member": "Cl", "note": "4f7/2 of Hf in Cl3Hf, bonded to 3 Cl, and to 3 O of the surface; its sort is unchecked against measurements", "r²SCAN": 22.56, "HSE06": 22.61, "PBEsol": 22.11}, {"member": "NMe₂", "note": "4f7/2 of Hf in C6H18HfN3, bonded to 3 N, and to 3 O of the surface; its sort is unchecked against measurements", "r²SCAN": 21.66, "HSE06": 21.66, "PBEsol": 21.29}], "agreement": {"margin": 0.1, "all methods": {"on_each_member's_sign": {"agree": 2, "disagree": 0}, "on_each_pair's_order": {"agree": 1, "disagree": 0}}, "HSE06 against r²SCAN": {"on_each_member's_sign": {"agree": 2, "disagree": 0}, "on_each_pair's_order": {"agree": 1, "disagree": 0}, "mean_difference": 0.025, "mean_absolute_difference_as_percent_of_the_mean_size": 0.1, "mean_absolute_difference_in_changes_between_members_as_percent_of_their_mean_size": 5.6}, "PBEsol against r²SCAN": {"on_each_member's_sign": {"agree": 2, "disagree": 0}, "on_each_pair's_order": {"agree": 1, "disagree": 0}, "mean_difference": -0.41, "mean_absolute_difference_as_percent_of_the_mean_size": 1.9, "mean_absolute_difference_in_changes_between_members_as_percent_of_their_mean_size": 8.9}}}, {"quantity": "shift from the substrate's own line, of a surface atom that the species has changed, in eV", "methods_and_checks": ["Plane-wave PAW DFT in VASP 6.6.1, as the difference of total energies with and without a core hole, corrected on a surface for the hole's periodic images. Each functional takes the same structure, which r²SCAN+rVV10 in our DFT code relaxed, mostly from a learned potential's proposal. Each element's binding energies are tied to one measured line, so the functionals' agreement on their size shows little, and it's their changes between members that test them. The runs have a frozen core, and on our test molecules r²SCAN's 2p shifts of Al, Si, P and S were on average 6 to 7% larger than all-electron PySCF's, by up to 0.6 eV, and some metals' were off by as large a share or more. A small shift whose initial- and final-state parts nearly cancel can be off by a larger one. A member with unlike atoms of an element gives the sort that its note names. Unless the quantity names an element, that atom can be of another element from one member to the next, as the one that binds comes first. Outside metals each face has its own zero, its vacuum level, so a change of binding energy between faces includes that of their potentials, and spectra wouldn't show it as it stands. Members can differ in their site and coverage, and their own records have the known errors."], "members": [{"member": "Cl", "note": "2p3/2 of surface Ti bonded to 5 O, and to Cl of the species; its own record has a doubt; its sort is unchecked against measurements. Its energy was slow to settle, probably as electrons drifted into a level that the hole pulls down, so every functional's value may include some or all of that transfer.", "HSE06": 0.17, "PBEsol": 0.11}, {"member": "NMe₂", "note": "2p3/2 of surface Ti bonded to 5 O, and to N of the species; the mean of 1 at -0.51 and 1 at -0.05 in r²SCAN; its own record has a doubt; its sort is unchecked against measurements. At least one line's energy was slow to settle, probably as electrons drifted into a level that the hole pulls down, so every functional's value may include some or all of that transfer.", "HSE06": -0.26}]}]}